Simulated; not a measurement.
{"formula": "CsHgVCl6", "space_group": "C2", "property": "band gap", "method": {"name": "HSE06, without phonons or spin–orbit coupling, but for the values that name the coupling", "program": "dft", "known_error": "In our tests on 44 magnetic insulators of 3d metals, HSE06 missed the measured gap, mostly an edge of absorption, by 0.7 eV on average, and was usually too wide."}, "notes": ["Whether the gap is direct is judged in the zone of the magnetic cell, which is twice as large as the crystal's primitive cell and folds its bands.", "Excitations within a partly filled d shell can absorb light far below this gap.", "That is with the moments along c, and is only an estimate, since a magnet's band edges may be other states in the two methods.", "The remaining notes are on the crystal's structure and ground state.", "r²SCAN+U+rVV10 can choose the wrong magnetic order, or give one to a crystal that really has none.", "With a U, an order of the d orbitals can distort a crystal far more than it really does."], "caution": "The crystal's structure or ground state is in some doubt; see the notes after the results.", "structure": {"cell": {"a": 6.661, "b": 11.45, "c": 7.556, "beta": 90.74}, "sites": [["Cs", "2a", 0, 0, 0], ["Hg", "2b", 0, 0.3303, 0.5], ["V", "2b", 0, 0.6657, 0.5], ["Cl", "4c", 0.1182, 0.5116, 0.6926], ["Cl", "4c", 0.1586, 0.8024, 0.6906], ["Cl", "4c", 0.205, 0.1729, 0.6819]], "relaxed_in": "r²SCAN+U+rVV10 (U = 1 eV on V)", "starting_structure": "a calculated one from the Alexandria database"}, "values": {"band_gap_eV": 2.97, "gap_type": "direct", "least_direct_gap_eV": 2.97, "band_gap_with_spin_orbit_eV": 2.97, "sizes_of_the_largest_moments_within_atomic_spheres_μB": {"V": 1.74}}, "ground_state": {"method": "r²SCAN+U+rVV10", "program": "dft", "energy_above_hull_meV_per_atom": 60, "band_gap_eV": 1.58, "band_gap_with_spin_orbit_eV": 1.57, "magnetic_order": "antiferromagnetic"}, "notes_on_the_results": {"notes": ["Spin–orbit coupling doesn't change the gap in r²SCAN+U+rVV10 on this structure, and so is taken not to change HSE06's.", "The remaining notes are on the crystal's structure and ground state.", "The crystal's relaxation began in space group P312 with 9 atoms in the primitive cell, and didn't keep that symmetry."]}, "run_times": {"this_property": ["HSE06 single point with band energies (18 atoms, 12 k-points, bands at 4 k-points, spin-polarised): 1.9 min on 16 vCPUs (Intel Xeon)."]}}